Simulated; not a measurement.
{"formula": "La6FeSn2", "space_group": "P-62m", "property": "electric field gradients and quadrupole couplings", "method": {"name": "r²SCAN", "program": "dft", "known_error": "In our tests on 74 crystals, none a known magnet or with a U, 83 quadrupole couplings lay typically 10% from the measured ones, but small ones can be far off, and in four salts with nearly degenerate d orbitals Fe's Mössbauer splittings were mostly 1.6 to 3 times too large."}, "notes": ["The gradients are for atoms at rest. Vzz is the tensor's principal value of largest size. A coupling is the size of eQVzz/h, for the isotope's tabulated quadrupole moment Q (Stone, IAEA, INDC(NDS)-0833, 2021). A site's number counts its element's sites in the structure's order.", "Spin–orbit coupling is left out, which can move the gradients at and beside Sn. In our tests it moved some heavy elements' by next to nothing, and Bi's in Bi₂Se₃ by over half.", "The remaining notes are on the crystal's structure and ground state.", "r²SCAN puts the magnetic metals Cr, Fe and Co too low in energy beside many of their compounds, so one that has been made can seem unstable, most of all where that element is among its competing phases.", "r²SCAN can give a metal moments that are too large, or that the real one lacks, and can choose the wrong order."], "caution": "Some of these results are doubtful; see the notes after them.", "values": {"sites": {"La1": {"Vzz_1e21_V_per_m2": 8.86, "asymmetry": 0.41, "Vzz_axis": "at right angles to c (towards a neighbouring Fe)", "isotope": "139La", "quadrupole_coupling_size_MHz": 44.1, "highest_NQR_line_MHz": 9.29}, "La2": {"Vzz_1e21_V_per_m2": -8.73, "asymmetry": 0.43, "Vzz_axis": "along c", "isotope": "139La", "quadrupole_coupling_size_MHz": 43.5, "highest_NQR_line_MHz": 9.14}, "Fe": {"Vzz_1e21_V_per_m2": -5.05, "asymmetry": 0.1}, "Sn": {"Vzz_1e21_V_per_m2": -0.73, "asymmetry": 0.49}}}, "structure": {"cell": {"a": 8.332, "c": 4.758}, "sites": [["La", "3f", 0.4219, 0, 0], ["La", "3g", 0.7815, 0, 0.5], ["Fe", "1a", 0, 0, 0], ["Sn", "2d", "1/3", "2/3", 0.5]], "relaxed_in": "r²SCAN", "starting_structure": "a calculated one from the Alexandria database"}, "ground_state": {"method": "r²SCAN", "program": "dft", "energy_above_hull_meV_per_atom": 27, "magnetic_order": "antiferromagnetic"}, "notes_on_the_results": {"notes": ["At Fe and Sn, a coarser mesh of k-points may change the gradient by up to a quarter, or by 0.04 × 10²¹ V/m² where it is small.", "The gradients are those of the magnetic state, whose order, uneven filling of the orbitals or slight distortion can give a site a gradient or an asymmetry that the structure's symmetry forbids. Where it makes a site's atoms differ, the largest is given. Vzz runs from +8.05 to +8.86 at La1 and from −8.73 to −8.36 at La2. An NQR line leaves out the hyperfine field of that order, which would split it.", "The remaining notes are on the crystal's structure and ground state.", "In its magnetic order, a distortion shifts atoms by up to 0.01 Å, which is averaged out in the structure that is given."]}, "run_times": {"this_property": ["r²SCAN single point with electric field gradients, 2 runs (18 atoms, spin-polarised): 1.7 min (180 k-points) and 2.7 min (384 k-points) on 16 vCPUs (Intel Xeon)."]}}